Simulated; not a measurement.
{"formula": "TaNb2Mn", "space_group": "P4/mmm", "property": "relaxed structure and formation energy", "method": {"name": "r²SCAN", "program": "dft", "known_error": "On magnetic metals in our tests, it missed measured formation enthalpies by 0.08 eV per atom and volumes by 2% on average. Its competing phases and elements may have used any of our builds. Put on one zero, their energies agreed within 0.13 meV per atom in nine of ten, but about one magnetic run in fifty ended in another state."}, "notes": ["A learned potential took the relaxation's first steps, and DFT finished it. No distortion of lower symmetry was looked for, except any that an order of spins or orbitals brings, so the crystal may be unstable against one.", "The values with spin–orbit coupling rest on a further run, with no atom moved and the spins started along c. All the others leave it out.", "The hull is built from a list of measured and predicted phases of these elements, in the same method. Most of those were relaxed by a learned potential and then loosely by DFT, which in a few left the potential's cell as it was.", "In our tests the cohesive energies of 22 transition metals missed by 0.4 eV per atom on average, and a compound carries its elements' errors in proportion.", "The states at the Fermi level are averaged over about 0.1 eV.", "The formation energy is relative to bcc Ta, bcc Nb and antiferromagnetic δ-Mn (lower in r²SCAN than its usual form).", "Our list of phases has no other structure of this formula, so none was compared.", "r²SCAN can give a metal moments that are too large, or that the real one lacks, and can choose the wrong order."], "values": {"formation_energy_eV_per_atom": 0.053, "energy_above_hull_meV_per_atom": 119, "cohesive_energy_eV_per_atom": 5.96, "band_gap_eV": 0.0, "states_at_fermi_level_per_eV_per_atom": 1.06, "unenhanced_sommerfeld_coefficient_mJ_per_K2_per_mol_of_atoms": 2.51, "density_g_per_cm3": 10.42, "volume_Å3_per_atom": 16.8, "magnetic_order": "antiferromagnetic", "kind_of_order_is_decided_in_this_method": true, "net_moment_μB_per_formula_unit": 0.0, "formation_energy_with_spin_orbit_eV_per_atom": 0.051, "band_gap_with_spin_orbit_eV": 0.0, "states_at_fermi_level_with_spin_orbit_per_eV_per_atom": 1.06, "dimensions_of_bonding": 3, "is_polar": false, "nearest_neighbours_Å": {"Nb–Mn": 2.76, "Ta–Nb": 2.83}, "neighbours": {"Ta": "8 Nb at 2.83 Å, 2 Mn at 3.21 Å and 4 Ta at 3.23 Å", "Nb": "4 Mn at 2.76 Å, 4 Ta at 2.83 Å and 6 Nb (1 at 3.10, 4 at 3.23 and 1 at 3.33 Å)", "Mn": "8 Nb at 2.76 Å, 2 Ta at 3.21 Å and 4 Mn at 3.23 Å"}, "lowest_mixture_of_other_formulas": [{"formula": "TaMn", "space_group": "Pm-3m", "share_of_atoms": 0.5, "formation_energy_eV_per_atom": -0.131, "structure_is_by_analogy": true}, {"formula": "Nb", "share_of_atoms": 0.5}], "energy_above_that_mixture_meV_per_atom": 119}, "structure": {"cell": {"a": 3.234, "c": 6.424}, "sites": [["Ta", "1a", 0, 0, 0], ["Nb", "2h", 0.5, 0.5, 0.259], ["Mn", "1b", 0, 0, 0.5]], "relaxed_in": "r²SCAN", "before_relaxation": {"source": "a calculated one from the Alexandria database", "space_group": "P4/mmm", "cell": {"a": 3.177, "c": 6.511}, "sites": [["Ta", "1a", 0, 0, 0], ["Nb", "2h", 0.5, 0.5, 0.2674], ["Mn", "1b", 0, 0, 0.5]]}}, "run_times": {"relaxation_and_ground_state": ["The learned potential PET-OMat, first guess at the structure, which DFT may not use (4 atoms): 5 s on 4 vCPUs (AMD EPYC).", "r²SCAN single point, 8 runs (spin-polarised): from 8 s (4 atoms, 128 k-points) to 2.9 min (8 atoms, 256 k-points, light settings) on 4 vCPUs (Intel Xeon), summing to 5.9 min.", "r²SCAN relaxation, 3 runs (4 atoms, spin-polarised): from 19 s (576 k-points, 6 steps) to 34 s (576 k-points, 5 steps) on 4 vCPUs (Intel Xeon), summing to 74 s.", "r²SCAN relaxation, 5 runs: from 10 s (4 atoms, 3,150 k-points, 6 steps) to 25 s (4 atoms, 3,150 k-points, spin-polarised, 5 steps) on 16 vCPUs (Intel Xeon), summing to 85 s.", "r²SCAN single point, 14 runs: from 6 s (4 atoms, 486 k-points, light settings) to 39 s (8 atoms, 256 k-points, spin-polarised, light settings) on 4 vCPUs (Intel Xeon), summing to 4.8 min.", "r²SCAN single point (16 atoms, 128 k-points, spin-polarised, light settings): 24 s on 16 vCPUs (Intel Xeon).", "r²SCAN single point with band energies (8 atoms, 676 k-points, bands at 175 k-points, spin-polarised): 25 s on 16 vCPUs (Intel Xeon).", "r²SCAN single point with density of states (8 atoms, 243 k-points, 1,944-point k-mesh for the density of states, spin-polarised): 20 s on 16 vCPUs (Intel Xeon).", "r²SCAN+SOC single point with density of states (8 atoms, 243 k-points, 1,944-point k-mesh for the density of states): 61 s on 16 vCPUs (Intel Xeon).", "Together these used 1.8 vCPU-hours."]}}